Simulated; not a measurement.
{"formula": "Li4SeS", "space_group": "P4/mmm", "property": "relaxed structure and formation energy", "method": {"name": "r²SCAN", "program": "dft", "known_error": "On compounds other than oxides and halides in our tests, it missed measured formation enthalpies by 0.06 eV per atom and volumes by 1.6% on average. Its competing phases and elements may have used any of our builds. Put on one zero, their energies agreed within 0.13 meV per atom in nine of ten, but about one magnetic run in fifty ended in another state."}, "notes": ["A learned potential took the relaxation's first steps, and DFT finished it. No distortion of lower symmetry was looked for, except any that an order of spins or orbitals brings, so the crystal may be unstable against one.", "The hull is built from a list of measured and predicted phases of these elements, in the same method. Most of those were relaxed by a learned potential and then loosely by DFT, which in a few left the potential's cell as it was.", "The formation energy is relative to bcc Li, trigonal Se and orthorhombic S₈.", "Our list of phases has no other structure of this formula, so none was compared.", "The gap in r²SCAN is typically 20 to 30% too narrow, by our tests."], "values": {"formation_energy_eV_per_atom": -1.463, "energy_above_hull_meV_per_atom": 7, "cohesive_energy_eV_per_atom": 3.43, "band_gap_eV": 3.46, "gap_is_direct": false, "least_direct_gap_eV": 3.59, "density_g_per_cm3": 2.32, "volume_Å3_per_atom": 16.58, "magnetic_order": "none", "dimensions_of_bonding": 3, "is_polar": false, "nearest_neighbours_Å": {"Li–S": 2.5, "Li–Se": 2.56}, "neighbours": {"Li": "2 S at 2.50 Å and 2 Se at 2.56 Å [LiS₂Se₂ tetrahedron]", "Se": "8 Li at 2.56 Å [SeLi₈ cube]", "S": "8 Li at 2.50 Å [SLi₈ cube]"}, "shortest_distances_of_other_pairs_Å": {"Li–Li": 2.82}, "lowest_mixture_of_other_formulas": [{"formula": "Li2S", "space_group": "Fm-3m", "share_of_atoms": 0.5, "formation_energy_eV_per_atom": -1.511, "structure_is_from": "the Materials Project"}, {"formula": "Li2Se", "space_group": "Fm-3m", "share_of_atoms": 0.5, "formation_energy_eV_per_atom": -1.429, "structure_is_from": "the Materials Project"}], "energy_above_that_mixture_meV_per_atom": 7}, "structure": {"cell": {"a": 4.124, "c": 5.849}, "sites": [["Li", "4i", 0, 0.5, 0.2586], ["Se", "1a", 0, 0, 0], ["S", "1d", 0.5, 0.5, 0.5]], "relaxed_in": "r²SCAN", "before_relaxation": {"source": "a calculated one from the Open Quantum Materials Database", "space_group": "P4/mmm", "cell": {"a": 4.101, "c": 5.809}, "sites": [["Li", "4i", 0, 0.5, 0.2587], ["Se", "1a", 0, 0, 0], ["S", "1d", 0.5, 0.5, 0.5]]}}, "notes_on_the_results": {"notes": ["Through its 2 Se and 2 S, Li shares edges with 6 Li, and corners with 16 Li (Li–S/Se–Li 107 to 180°).", "The relaxed crystal is itself among the listed phases, one from OQMD.", "No moments survive from a start with parallel spins.", "The band gap is indirect, from Γ to M. The least direct gap lies at Γ."]}, "run_times": {"relaxation_and_ground_state": ["The learned potential PET-MAD, first guess at the structure, which DFT may not use (6 atoms): 14 s on 4 vCPUs (AMD EPYC).", "r²SCAN single point, 2 runs (6 atoms): 5 s (96 k-points, spin-polarised) and 5 s (392 k-points) on 4 vCPUs (Intel Xeon).", "r²SCAN relaxation (6 atoms, 96 k-points, 3 steps): 6 s on 4 vCPUs (Intel Xeon).", "r²SCAN single point with band energies, 3 runs (6 atoms, 96 k-points): from 4 s (bands at 12 k-points) to 7 s (bands at 78 k-points) on 4 vCPUs (Intel Xeon), summing to 17 s.", "Together these used 3.1 vCPU-minutes."]}}